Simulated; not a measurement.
{"formula": "Sr3V2O6", "space_group": "P-1", "property": "dielectric response", "method": {"name": "r²SCAN+U (U = 1 eV on V) finite displacements for the vibrations and the Born charges, by forces and Berry phases, and PBEsol+U (U = 2.4 eV on V) perturbation theory for the electronic permittivity, at 0 K, in its magnetic order and averaged over that order's domains", "program": "dft", "known_error": "In our tests on magnetic insulators, nearly all with a U, PBEsol's electronic permittivity on its own structures was typically 17% above the measured one (17 crystals, whose mean errors ran from 5 to 40%), and in CrN, where it stood in as it does here, both permittivities were about 35% above those of one measured film."}, "notes": ["The indices and the reflectance, at normal incidence, hold well below the gap and above the vibrations, and the polarisability is by Clausius and Mossotti's relation. A single permittivity is a mean over directions, and the single index and the reflectance follow from the mean electronic permittivity. The principal indices are listed lowest first, and the birefringence is their spread.", "Tensors have x along a and y in the plane of a and b, and a Born tensor is that of the atom at its site's listed position, with a row for each direction of the field. An element's sites are numbered in the structure's order.", "The listed frequencies are harmonic, at Γ and transverse, with each degenerate set given once. Stability away from Γ wasn't calculated.", "The remaining notes are on the crystal's structure and ground state.", "In our tests on oxides, the gap in r²SCAN with a U missed measured ones by 0.5 eV on average, and was about as often too wide as too narrow.", "r²SCAN+U can choose the wrong magnetic order, or give one to a crystal that really has none.", "With a U, an order of the d orbitals can distort a crystal far more than it really does."], "caution": "Some of these results are doubtful; see the notes after them.", "structure": {"cell": {"a": 6.612, "b": 6.648, "c": 6.663, "alpha": 93.15, "beta": 93.22, "gamma": 93.22}, "sites": [["Sr", "2i", 0.117, 0.7449, 0.3833], ["Sr", "2i", 0.2485, 0.6149, 0.8854], ["Sr", "2i", 0.3819, 0.1181, 0.7536], ["V", "1a", 0, 0, 0], ["V", "1h", 0.5, 0.5, 0.5], ["V", "2i", 0.2519, 0.2447, 0.2533], ["O", "2i", 0.0227, 0.8972, 0.7106], ["O", "2i", 0.0973, 0.2864, 0.9686], ["O", "2i", 0.2128, 0.4044, 0.5339], ["O", "2i", 0.2886, 0.9688, 0.0971], ["O", "2i", 0.4005, 0.528, 0.2132], ["O", "2i", 0.4769, 0.7904, 0.6019]], "relaxed_in": "r²SCAN+U (U = 1 eV on V)", "starting_structure": "a guess, made by putting other elements into another crystal's structure, and relaxing or resizing it with learned potentials"}, "values": {"static_permittivity": 17.0, "electronic_permittivity": 5.17, "ionic_permittivity": 11.9, "refractive_index": 2.27, "principal_refractive_indices": [2.111, 2.172, 2.52], "birefringence": 0.409, "reflectance_below_the_gap": 0.152, "electronic_polarisability_Å3_per_formula_unit": 20.2, "static_permittivity_tensor": [[20.0, 1.4, -0.9], [1.4, 14.6, 2.5], [-0.9, 2.5, 16.5]], "electronic_permittivity_tensor": [[5.24, 0.57, 0.52], [0.57, 5.08, 0.67], [0.52, 0.67, 5.2]], "born_charges_e": [{"site": "Sr1", "mean": 2.61, "tensor": [[2.72, -0.18, -0.06], [-0.24, 2.5, -0.29], [-0.05, -0.17, 2.62]]}, {"site": "Sr2", "mean": 2.66, "tensor": [[2.62, -0.29, -0.3], [-0.18, 2.67, -0.04], [-0.25, 0, 2.68]]}, {"site": "Sr3", "mean": 2.65, "tensor": [[2.75, -0.03, -0.24], [-0.06, 2.65, -0.16], [-0.28, -0.32, 2.54]]}, {"site": "V1", "mean": 3.36, "tensor": [[3.2, 1.34, 1.09], [1.07, 3.58, 1.12], [1.32, 1.09, 3.32]]}, {"site": "V2", "mean": 3.33, "tensor": [[3.37, 0.98, 1.35], [1.29, 3.05, 1.16], [1.13, 1.12, 3.55]]}, {"site": "V3", "mean": 2.52, "tensor": [[3.03, 0.35, 0.18], [0.38, 2.22, 0.44], [0.16, 0.46, 2.31]]}, {"site": "O1", "mean": -2.27, "tensor": [[-2.71, -0.56, 0.41], [-0.58, -1.91, -0.16], [0.04, -0.26, -2.18]]}, {"site": "O2", "mean": -2.3, "tensor": [[-2.08, -0.24, -0.48], [-0.29, -2.52, 0.08], [-0.28, 0.25, -2.32]]}, {"site": "O3", "mean": -2.31, "tensor": [[-2.5, -0.29, 0.17], [-0.23, -1.96, -0.44], [0.37, -0.45, -2.47]]}, {"site": "O4", "mean": -2.34, "tensor": [[-2.42, 0.23, -0.19], [0.41, -2.46, -0.5], [-0.1, -0.63, -2.14]]}, {"site": "O5", "mean": -2.33, "tensor": [[-2.12, -0.57, -0.24], [-0.36, -2.43, 0.27], [-0.19, 0.12, -2.46]]}, {"site": "O6", "mean": -2.23, "tensor": [[-2.59, 0.42, -0.46], [-0.02, -2.09, -0.36], [-0.64, -0.1, -2.01]]}], "infrared_active_frequencies_cm-1": [123, 126, 127, 145, 147, 152, 165, 173, 201, 203, 215, 218, 242, 258, 263, 302, 307, 325, 330, 367, 373, 382, 386, 398, 411, 420, 472, 474, 514, 516, 538, 546, 567], "permittivity_that_each_adds": [0.49, 0.03, 0.08, 0.58, 0.89, 0.19, 1.28, 0.0, 1.71, 1.11, 0.18, 0.16, 0.02, 0.11, 0.01, 0.0, 1.73, 1.22, 0.1, 0.13, 0.22, 0.08, 0.06, 0.22, 0.19, 0.28, 0.05, 0.05, 0.14, 0.08, 0.23, 0.23, 0.0], "other_optical_frequencies_cm-1": [51, 114, 121, 127, 131, 148, 167, 171, 172, 193, 204, 210, 216, 231, 268, 282, 310, 323, 339, 347, 385, 387, 406, 478, 486, 498, 540, 546, 576, 627], "highest_polar_longitudinal_frequency_cm-1": 623}, "ground_state": {"method": "r²SCAN+U", "program": "dft", "energy_above_hull_meV_per_atom": 0, "magnetic_order": "antiferromagnetic"}, "notes_on_the_results": {"notes": ["Perturbation theory here doesn't take r²SCAN with spin, so the electronic permittivity is PBEsol+U's, on the same structure. HSE06 gave no electronic permittivity. One of its runs stopped before its end. So PBEsol stood in for HSE06, with a U of 2.4 eV on V. In our tests PBEsol+U's value was 8 to 34% above HSE06's in seven magnets, and 81% in one with a narrow gap, so it doesn't compare well with another crystal's in HSE06.", "Of the 11.9 that the ions add to the mean permittivity, 1.73 comes from the vibration at 307 cm⁻¹ (kinetic energy 71% O and 26% V), 1.71 from that at 201 cm⁻¹ (39% Sr, 32% O and 29% V) and 1.28 from that at 165 cm⁻¹ (64% Sr, 23% O and 13% V). The lowest vibration that adds 0.1 or more is at 123 cm⁻¹ (89% Sr), and adds 0.49. The polar vibrations' mean frequency, weighted by what each adds and taken over inverse squares, is 205 cm⁻¹.", "The lowest optical vibration's kinetic energy is 49% Sr, 29% V and 22% O, and the highest one's 100% O.", "With so narrow a gap the electronic permittivity can be far off.", "The structure's symmetry forbids piezoelectricity.", "For comparison, the crystal was relaxed again and calculated wholly in PBEsol, with a U of 2.4 eV on V. Its volume there is 1.9% smaller, and its space group is C2/c. Its gap on the k-mesh is then 0.97 eV. That gives a mean electronic permittivity of 5.22 and a static one of 17.4, with the lowest vibration at 46 cm⁻¹. That relaxation, and any run in PBEsol with phonons or Berry phases, count in this record's times, but not in its values.", "The remaining notes are on the crystal's structure and ground state.", "The crystal's structure is within 0.1 Å of space group C2/c.", "The crystal's relaxation began in space group R-3c with 22 atoms in the primitive cell, and didn't keep that symmetry.", "The lowest calculated mixture of competing phases rests on the fitted energy of V, with which that metal's compounds are usually off by 0.1 eV for each of its atoms, and seldom by over 0.3. Alloys and other metal-rich compounds of V are left out in r²SCAN+U, and one of them might lower the mixture."]}, "run_times": {"this_property": ["r²SCAN+U finite-difference Γ-point phonons with their ground state (44 atoms, 40 k-points, spin-polarised): 2.9 h on 16 vCPUs (AMD EPYC).", "r²SCAN+U single point with Berry-phase polarisation, 133 runs (44 atoms, 96 k-points, spin-polarised): 2.0 to 5.8 min each on 16 vCPUs (AMD EPYC), summing to 9.4 h.", "HSE06 single point, unfinished (44 atoms, 18 k-points, spin-polarised): 5.0 h on 16 vCPUs (AMD EPYC).", "PBEsol+U single point, 3 runs (44 atoms, spin-polarised): from 25 s (20 k-points) to 39 s (64 k-points) on 16 vCPUs (AMD EPYC), summing to 96 s.", "PBEsol+U search for the lowest filling of the orbitals (44 atoms, 6 k-points, spin-polarised, light settings): 7.0 min on 4 vCPUs (AMD EPYC).", "PBEsol+U single point (44 atoms, 64 k-points, spin-polarised): 62 s on 16 vCPUs (AMD EPYC).", "PBEsol+U single point with band energies, 2 runs (44 atoms, 64 k-points, spin-polarised): 2.2 min (bands at 51 k-points) and 2.9 min (bands at 128 k-points) on 16 vCPUs (AMD EPYC).", "PBEsol+U DFPT permittivity and Born charges with their ground state (44 atoms, 40 k-points, 48-point k-mesh for the field's response in a reduced basis, spin-polarised): 13 min on 32 vCPUs (AMD EPYC).", "PBEsol+U relaxation, 2 runs (44 atoms, spin-polarised): 1.9 min (64 k-points, 2 steps) and 6.7 min (40 k-points, 20 steps) on 16 vCPUs (AMD EPYC).", "PBEsol+U single point with band energies, 2 runs (44 atoms, 64 k-points, spin-polarised): 71 s (bands at 59 k-points) and 2.6 min (bands at 128 k-points) on 16 vCPUs (AMD EPYC).", "PBEsol+U DFPT Γ-point phonons, permittivity and Born charges with their ground state (44 atoms, 40 k-points, 48-point k-mesh for the field's response in a reduced basis, spin-polarised): 4.5 h on 32 vCPUs (AMD EPYC).", "Together these used 431 vCPU-hours."]}}